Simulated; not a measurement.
{"formula": "Sr6BiAl(BO3)6", "space_group": "R-3", "property": "vacancy", "of": {"defect": "Al vacancy", "charge": 0}, "method": {"name": "r²SCAN supercell, relaxed in a fixed cell", "program": "dft", "known_error": "In 25 pure metals the vacancy's energy was 0.3 eV from the measured one on average and up to 1.1 eV off, and five vacancies other than O's in compounds with a gap were 0.2 to 1.1 eV too low; no alloy or metallic compound was checked, and of magnetic compounds only two oxides, whose O vacancies were 0.3 and 0.9 eV too high."}, "notes": ["It is in a supercell of 128 atoms that repeats every 12.2 Å.", "In the compound the chemical potential of Al is at most its element's, and wherever it is lower, the vacancy costs less by as much.", "Only the neutral defect was calculated, though in a crystal with a gap a charged one may cost less.", "The values leave out spin–orbit coupling.", "The remaining notes are on the crystal's structure and ground state.", "With spin–orbit coupling a gap in r²SCAN is usually too narrow, so it needn't be nearer the real one than the gap without."], "caution": "Some of these results are doubtful; see the notes after them.", "values": {"formation_energy_with_its_atom_put_in_its_element_eV": 11.01, "the_same_with_no_atom_moved_eV": 14.47, "element_as": "fcc Al (space group Fm-3m)", "change_of_net_moment_muB": 1.0}, "structure": {"cell": {"a": 12.234, "c": 9.146}, "sites": [["Sr", "18f", 0.0419, 0.472, 0.3039], ["Bi", "3a", 0, 0, 0], ["Al", "3b", 0, 0, 0.5], ["B", "18f", 0.0572, 0.1914, 0.2471], ["O", "18f", 0.0073, 0.2619, 0.1965], ["O", "18f", 0.0322, 0.866, 0.1572], ["O", "18f", 0.0386, 0.1485, 0.3896]], "relaxed_in": "r²SCAN", "starting_structure": "a calculated one from the Materials Cloud three-dimensional crystals database, as copied in the data set Massive Atomic Diversity"}, "ground_state": {"method": "r²SCAN", "program": "dft", "energy_above_hull_meV_per_atom": 0, "magnetic_order": "none"}, "notes_on_the_results": {"notes": ["Relaxing moves the nearest atoms: 6 O by 0.52 Å outwards. The distances that shorten by 0.4 Å or more, to under 3.6 Å, are 6 O–Sr from 4.01 to 3.49 Å, 6 B–O from 3.59 to 3.04 Å, 6 O–O from 3.89 to 3.34 Å and 6 O–O from 4.14 to 3.56 Å.", "The crystal's gap in r²SCAN is 4.77 eV, and the vacancy leaves 3.0 empty states in it, about 0.4 eV above the valence band. Its filled levels lie up to about 0.2 eV above the valence band.", "Many real oxides, nitrides and halides trap a hole on one or two anions beside a cation's vacancy, and a functional without exact exchange tends to spread it. So such a vacancy's empty levels may lie much deeper in the gap, and nothing here shows that it is a shallow acceptor.", "A learned potential (PET-OMat) gave DFT its first guess, and found no other low minimum by pushing the atoms around this vacancy. From the undistorted crystal, DFT reached the same energy. Four further starting structures for DFT had a new bond between two of the vacancy's anions, or one anion moved into the empty site. Those gave no clearly lower form. Also relaxed: the same site from a starting structure with bonded anions, 1.26 eV higher (its largest move is O's 1.14 Å and its shortest new contact is O–O at 1.48 Å); the same site from a starting structure with bonded anions, 1.49 eV higher (its largest move is O's 1.14 Å and its shortest new contact is O–O at 1.49 Å); the same site from a starting structure with an anion in the empty site, 2.18 eV higher (its largest move is O's 1.80 Å and its shortest new contact is O–O at 1.48 Å).", "The remaining notes are on the crystal's structure and ground state.", "Without spin–orbit coupling, a wide gap in r²SCAN of an oxide of Bi is typically within about 10% of the measured edge of absorption."]}, "run_times": {"this_property": ["The learned potential PET-OMat, relaxations of a supercell with a vacancy (127 atoms, 1 defect position): 2.0 min on 16 vCPUs (AMD EPYC).", "r²SCAN relaxation in a fixed cell, 13 runs (4 k-points): from 27 s (127 atoms, spin-polarised, 2 steps) to 4.8 min (127 atoms, spin-polarised, 19 steps) on 16 vCPUs, summing to 22 min.", "r²SCAN single point, 15 runs: from 9 s (32 atoms, 4×4×4 k-mesh) to 85 s (127 atoms, 16 k-points, spin-polarised) on 16 vCPUs, summing to 10 min.", "r²SCAN single point (32 atoms, 16 k-points): 16 s on 4 vCPUs (Intel Xeon).", "Together these used 9.0 vCPU-hours.", "Its runs, timed or not, include those on the perfect crystal, but not any shared ones behind its element's energy."]}}